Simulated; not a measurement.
{"formula": "SrMgIn3", "space_group": "I-4m2", "property": "surface energy and work function", "of": {"face": "(1 1 2)", "termination": "In, with SrMgIn at 0.65 Å beneath it as cut"}, "method": {"name": "r²SCAN on a slab", "program": "dft", "known_error": "In our r²SCAN tests, work functions were 0.2 eV too low on average and up to 0.7 (37 faces of 16 crystals), and five elements' mean surface energies within 21% of measurement; compounds' are untested."}, "notes": ["The surface stress is rough: in our test on one face of a metal, it went from 0.8 to 1.9 N/m with the mesh and the thickness.", "The cut breaks 12.6 Sr–In (3.61 to 3.95 Å), 8.4 Mg–In (2.94 to 3.32 Å), 4.2 In–In (2.94 Å) and 4.2 Sr–Mg (3.95 Å) bonds per nm², for the two new faces together.", "The slab is bare and stoichiometric. A learned potential (PET-OMat) chose its cut and starting positions, from which r²SCAN relaxed it. A reconstruction may have been missed, and no other thickness was tried."], "caution": "The crystal's structure or ground state is in some doubt; see the notes after the results.", "values": {"surface_energy_J_per_m2": 0.65, "work_function_eV": 3.81, "tensile_surface_stress_averaged_over_directions_N_per_m": 1.0, "outer_atoms_move_out_from_slab_middle_A": {"In": -0.1}}, "structure": {"cell": {"a": 4.697, "c": 12.68}, "sites": [["Sr", "2a", 0, 0, 0], ["Mg", "2c", 0, 0.5, 0.25], ["In", "2d", 0, 0.5, 0.75], ["In", "4e", 0, 0, 0.389]], "relaxed_in": "r²SCAN", "starting_structure": "a calculated one from the Materials Project", "slab": {"atoms": 25, "thickness_A": 14.7, "surface_cell": {"a": 6.64, "b": 7.16, "gamma": 90.0}}}, "ground_state": {"method": "r²SCAN", "program": "dft", "energy_above_hull_meV_per_atom": 0, "magnetic_order": "none"}, "notes_on_the_results": {"notes": ["The remaining notes are on the crystal's structure and ground state.", "Learned potentials relaxed some other structures of this formula and put them higher, and DFT didn't calculate them, so one may still be lower."]}, "run_times": {"this_property": ["The learned potential PET-OMat, first guess at the structure, which DFT may not use (5 atoms): 12 s on 4 vCPUs (AMD EPYC).", "The learned potential PET-OMat, screening and relaxations of candidate slabs, 4 runs (at most 112 atoms): from 37 s (1 face) to 2.1 min (12 faces) on 16 vCPUs, summing to 4.4 min.", "r²SCAN relaxation in a fixed cell, 6 runs (cell with vacuum): from 17 s (10 atoms, 64 k-points, 5 steps) to 79 s (40 atoms, 24 k-points, 5 steps) on 16 vCPUs (AMD EPYC), summing to 4.4 min.", "r²SCAN single point, 8 runs: from 20 s (10 atoms, 720 k-points) to 1.7 min (40 atoms, 48 k-points, cell with vacuum) on 16 vCPUs (AMD EPYC), summing to 6.8 min.", "r²SCAN single point, 4 runs: from 40 s (10 atoms, 144 k-points, cell with vacuum) to 94 s (5 atoms, 1,656 k-points) on 4 vCPUs (AMD EPYC), summing to 4.3 min.", "Together these used 4.5 vCPU-hours.", "These runs were for 6 cuts of its faces together."]}}